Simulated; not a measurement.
{"formula": "ThCd2", "space_group": "P6/mmm", "property": "electric field gradients and quadrupole couplings", "method": {"name": "r²SCAN", "program": "dft", "known_error": "In our tests on 74 crystals, 83 quadrupole couplings of various elements lay typically 10% from the measured ones, and within 25% four times in five, though small ones can be far off."}, "notes": ["The gradients are for atoms at rest. Vzz is the tensor's principal value of largest size. A coupling is the size of eQVzz/h, for the isotope's tabulated quadrupole moment Q (Stone, IAEA, INDC(NDS)-0833, 2021).", "Spin–orbit coupling is left out, which can move the gradients at and beside Th. In our tests it moved some heavy elements' by next to nothing, and Bi's in Bi₂Se₃ by over half.", "We haven't compared a gradient at Th with measurement, so the known error doesn't cover it."], "caution": "Some of these results are doubtful; see the notes after them.", "structure": {"cell": {"a": 5.071, "c": 3.422}, "sites": [["Th", "1a", 0, 0, 0], ["Cd", "2d", "1/3", "2/3", 0.5]], "relaxed_in": "r²SCAN", "starting_structure": "a calculated one from the Materials Project"}, "values": {"sites": {"Th": {"Vzz_1e21_V_per_m2": 23.9, "asymmetry": 0.0, "Vzz_axis": "along c (towards a neighbouring Th)", "isotope": "229Th", "quadrupole_coupling_size_MHz": 1801, "highest_NQR_line_MHz": 540}, "Cd": {"Vzz_1e21_V_per_m2": 5.63, "asymmetry": 0.0}}}, "ground_state": {"method": "r²SCAN", "program": "dft", "energy_above_hull_meV_per_atom": 0, "magnetic_order": "none"}, "notes_on_the_results": {"notes": ["At Cd, a coarser mesh of k-points may change the gradient by up to a quarter, or by 0.04 × 10²¹ V/m² where it is small."]}, "run_times": {"this_property": ["r²SCAN single point with electric field gradients (3 atoms, 15,972 k-points): 11 s on 16 vCPUs (AMD EPYC).", "r²SCAN single point with electric field gradients (3 atoms, 6,144 k-points): 16 s on 4 vCPUs (AMD EPYC).", "Together these used 4.0 vCPU-minutes."]}}